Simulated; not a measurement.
{"reaction": "Zr(MeCp)I3 → Zr(MeCp)I2 + I", "what": "Loss of I from triiodo(methylcyclopentadienyl)zirconium as a radical, in the gas", "ligands": {"MeCp": "methylcyclopentadienyl"}, "about": "Each species is calculated as one uncharged molecule in vacuum, in its lowest form found, whatever its form in a real solid, liquid or vapour. Molecules are chosen to fill series, and some have never been made.", "series": ["Loss of I from M(MeCp)I3 as a radical, in the gas", "Loss of X from Zr(MeCp)X3 as a radical, in the gas", "Loss of I from ZrI3Z as a radical, in the gas"], "method": {"program": "The DFT code, in Gaussian basis sets, with all electrons and scalar relativity (X2C).", "structures": "Shapes, conformers and spins were searched with the learned potential OrbMol-v2. The lowest few of each spin were then relaxed in PBE0-D3(BJ), which also gave the harmonic vibrations. That used x2c-TZVPPall on C and H, and the energies' basis on other atoms.", "energies": "Single points on those structures, each with a search for lower electronic states, in x2c-TZVPPall (quadruple zeta from K on) with added diffuse functions, and with no counterpoise correction. Open shells are unrestricted, and so is a singlet where that lowers it. Each species has the spin that is lowest in ωB97M-V, which is the main method. ωB97M(2) is a double hybrid. Its second-order term can fail badly for a partly filled d shell, above all in the first row.", "CCSD(T)": "On restricted Hartree–Fock orbitals, in x2c-TZVPPall, plus MP2's change on going to x2c-QZVPPall with added diffuse functions. Hf to Hg instead have cc-pwCVTZ-PP and cc-pwCVQZ-PP, with core potentials. The valence is correlated, with any shells just under it, and the rest is frozen. It isn't extrapolated to a complete basis.", "thermal_terms": "An ideal gas at 1 bar, of rigid rotors with PBE0-D3(BJ)'s unscaled harmonic vibrations. The entropy of modes under about 100 cm⁻¹ is damped by Grimme's formula. Only one conformer counts, so entropies and free energies of floppy molecules are rough. All the methods share these terms, and the spin–orbit shift.", "charges_and_bond_orders": "Intrinsic charges and spin populations come from the DFT code's own form of intrinsic atomic orbitals, and bond orders are Wiberg–Mayer indices in similar orbitals.", "spin_orbit_coupling": "Its shift is that of self-consistent two-component PBE0, in a triple-zeta basis with spin–orbit core potentials on heavy atoms. A light degenerate radical has its first-order lowering instead, and a free F, Cl or Br atom has its hydride's shift plus that lowering (an atom's from the DFT code's built-in PBE atom)."}, "check_against_measurements": "This reaction counts as unchecked, as the check had too few cases like it. On 30 measured transition metals' bond enthalpies (nearly all to F, Cl or methyl, and none of them to Zr or Hf), ωB97M-V is off by a mean of 18 kJ/mol (4.8%), and passes the marks that were set beforehand.", "check_of_the_search": "Of 139 random reactions that were searched again, with 2.5 times the effort and other random starts, 0 of 263 species and 2 of 32 saddles came out over 4 kJ/mol lower. The largest fall in a barrier was 41 kJ/mol (13%). The reaction enthalpies moved by a mean of 0.1 kJ/mol (0.04%). That leaves out 1 whose repeat hadn't ended.", "products_less_reactants": {"enthalpy_at_298_K_kJ_per_mol": {"ωB97M-V": 296.2, "PBE0-D3(BJ)": 313.0, "r²SCAN-D4": 310.4, "ωB97M(2)": 319.1, "CCSD(T)": 318.4}, "agreement": "The 5 values agree on its sign. They span 23 kJ/mol, or 8% of ωB97M-V's.", "its_parts_kJ_per_mol": {"ωB97M-V electronic energy": 330.2, "spin–orbit shift": -31.2, "PBE0-D3(BJ) zero-point energy": -3.8, "heating to 298 K": 0.9}, "PBE0-D3(BJ)_entropy_at_298_K_J_per_mol_K": 149, "ωB97M-V_Gibbs_energy_at_1_bar_kJ_per_mol": {"298 K": 252, "500 K": 220, "700 K": 189}, "D3(BJ)_dispersion's_part_of_PBE0's_value_kJ_per_mol": 19.5}, "the_broken_bond_in_PBE0-D3(BJ)": {"ligand": "I", "distances_Å": {"Zr–I": 2.731}, "bond_order": 1.04, "relaxed_force_constant_N_per_m": 144, "ligand's_intrinsic_charge_e": -0.28, "ligand's_Bader_charge_e": -0.55, "electronic_energy_to_part_the_unrelaxed_fragments_kJ_per_mol": 375, "their_relaxation_afterwards_kJ_per_mol": {"the rest": -28, "the ligand": 0}}, "ceilings_on_the_rate": {"method": "A rough ceiling, as no path was searched: the equilibrium constant, times the rate at which the two products would rejoin if every collision of hard spheres 5 Å across did so, and at most kT/h. A barrier to rejoining, a change of spin or the need to line up makes the real rate lower, perhaps by powers of ten. It's the forward rate alone, in the high-pressure limit, so a small molecule at a reactor's pressure can be far slower, and a surface far faster. The rates aren't checked against measurements, and an error of 10 kJ/mol changes one 8-fold at 300 °C. The methods share their entropies, whose error can be tenfold too, and isn't in the spread.", "200 °C": {"log10_of_the_rate_per_s": {"ωB97M-V": -15.2, "PBE0-D3(BJ)": -17.0, "r²SCAN-D4": -16.8, "ωB97M(2)": -17.7, "CCSD(T)": -17.6}, "spread_across_methods_in_powers_of_ten": 2.5, "in_ωB97M-V": {"set_by": "the products' parting", "ΔH_kJ_per_mol": 296, "log10_of_the_prefactor_of_exp(−ΔH/RT)_per_s": 17.5}}, "300 °C": {"log10_of_the_rate_per_s": {"ωB97M-V": -9.5, "PBE0-D3(BJ)": -11.0, "r²SCAN-D4": -10.8, "ωB97M(2)": -11.6, "CCSD(T)": -11.5}, "spread_across_methods_in_powers_of_ten": 2.1, "in_ωB97M-V": {"set_by": "the products' parting", "ΔH_kJ_per_mol": 295, "log10_of_the_prefactor_of_exp(−ΔH/RT)_per_s": 17.4}}, "400 °C": {"log10_of_the_rate_per_s": {"ωB97M-V": -5.5, "PBE0-D3(BJ)": -6.8, "r²SCAN-D4": -6.6, "ωB97M(2)": -7.3, "CCSD(T)": -7.2}, "spread_across_methods_in_powers_of_ten": 1.8, "in_ωB97M-V": {"set_by": "the products' parting", "ΔH_kJ_per_mol": 295, "log10_of_the_prefactor_of_exp(−ΔH/RT)_per_s": 17.4}}}, "species": [{"species": "Zr(MeCp)I3", "name": "triiodo(methylcyclopentadienyl)zirconium", "formula": "C6H7I3Zr", "spin": "singlet", "starts_relaxed": {"by the learned potential": 24, "by DFT, until clearly higher": 2}, "in_PBE0-D3(BJ)": {"bonds_to_the_centre": [{"ligand": "MeCp", "count": 1, "binds": "by 5 of its 5 possible donor atoms", "distances_Å": {"Zr–C": [2.468, 2.468, 2.478, 2.479, 2.492]}, "sum_of_those_bonds'_orders": 1.38, "ligand's_intrinsic_charge_e": -0.13}, {"ligand": "I", "count": 3, "distances_Å": {"Zr–I": 2.724}, "bond_order": 1.06, "relaxed_force_constant_N_per_m": 148, "ligand's_intrinsic_charge_e": -0.28}], "angles_degrees": {"I–Zr–I": [105, 106], "I–Zr–MeCp": [113]}, "centre's_charge_e": {"intrinsic": 0.97, "Bader": 2.01}, "dipole_moment_D": 4.48, "highest_filled_level_eV": -7.2, "orbital_gap_eV": 4.7, "zero_point_energy_kJ_per_mol": 301.1, "entropy_at_298_K_J_per_mol_K": 503, "strongest_harmonic_infrared_bands_[cm⁻¹,km/mol]": [[223, 39], [240, 41], [384, 24], [839, 102], [903, 22]], "atoms_Å": "Zr 0.000 0.000 0.000; C -0.181 2.468 -0.146; C 0.660 2.073 -1.214; C 0.373 2.218 -2.669; C 1.837 1.536 -0.637; C 1.718 1.596 0.768; C 0.467 2.173 1.072; H -1.162 2.904 -0.253; H 0.725 3.189 -3.025; H 0.876 1.444 -3.249; H -0.697 2.155 -2.868; H 2.673 1.134 -1.186; H 2.440 1.237 1.484; H 0.067 2.331 2.062; I 0.071 -1.184 2.452; I -2.626 0.014 -0.747; I 1.205 -1.751 -1.714"}}, {"species": "Zr(MeCp)I2", "name": "diiodo(methylcyclopentadienyl)zirconium", "formula": "C6H7I2Zr", "spin": "doublet", "⟨S²⟩_in_ωB97M-V": 0.752, "starts_relaxed": {"by the learned potential": 24, "by DFT, until clearly higher": 1}, "in_PBE0-D3(BJ)": {"bonds_to_the_centre": [{"ligand": "MeCp", "count": 1, "binds": "by 5 of its 5 possible donor atoms", "distances_Å": {"Zr–C": [2.421, 2.426, 2.446, 2.478, 2.508]}, "sum_of_those_bonds'_orders": 1.45, "ligand's_intrinsic_charge_e": -0.2}, {"ligand": "I", "count": 2, "distances_Å": {"Zr–I": 2.735}, "bond_order": 1.01, "relaxed_force_constant_N_per_m": 142, "ligand's_intrinsic_charge_e": -0.34}], "angles_degrees": {"I–Zr–I": [120], "I–Zr–MeCp": [118, 123]}, "centre's_charge_e": {"intrinsic": 0.9, "Bader": 1.7}, "centre's_intrinsic_spin_population": 1.01, "dipole_moment_D": 3.98, "highest_filled_level_eV": -5.43, "orbital_gap_eV": 3.03, "zero_point_energy_kJ_per_mol": 297.4, "entropy_at_298_K_J_per_mol_K": 471, "strongest_harmonic_infrared_bands_[cm⁻¹,km/mol]": [[240, 45], [389, 16], [812, 69], [1051, 21], [3052, 17]], "atoms_Å": "Zr 0.000 0.000 0.000; C 0.460 -2.059 -1.300; C 1.377 -2.084 -0.229; C 1.458 -3.115 0.844; C 2.220 -0.955 -0.373; C 1.843 -0.261 -1.549; C 0.734 -0.934 -2.115; H -0.342 -2.766 -1.448; H 1.816 -2.687 1.781; H 0.486 -3.572 1.028; H 2.155 -3.904 0.552; H 3.033 -0.692 0.288; H 2.296 0.643 -1.924; H 0.215 -0.662 -3.021; I 0.245 2.723 0.050; I -2.025 -1.200 1.405"}}, {"species": "I", "name": "iodine atom", "formula": "I", "smiles": "[I]", "spin": "doublet", "⟨S²⟩_in_ωB97M-V": 0.753}], "run_times": ["search over shapes, conformers and spins, with the learned potential OrbMol-v2, 2 runs (16 to 17 atoms): 71 to 83 s each on 4 vCPUs (AMD EPYC).", "PBE0-D3(BJ) relaxations and vibrations, in the DFT code (17 atoms): 617 s on 16 vCPUs (AMD EPYC).", "single points in four functionals, with PBE0's charges and bond orders, in the DFT code (17 atoms): 287 s on 16 vCPUs (AMD EPYC).", "PBE0-D3(BJ) relaxations and vibrations, in the DFT code (16 atoms): 2,069 s on 8 vCPUs (AMD EPYC).", "single points in four functionals, with PBE0's charges and bond orders, in the DFT code (16 atoms): 778 s on 8 vCPUs (AMD EPYC).", "PBE0-D3(BJ) relaxations and vibrations, in the DFT code (1 atoms): 6 s on 4 vCPUs (AMD EPYC).", "single points in four functionals, with PBE0's charges and bond orders, in the DFT code (1 atoms): 7 s on 4 vCPUs (AMD EPYC).", "PBE0 single points without and with spin–orbit coupling, in the DFT code, 2 runs (16 to 17 atoms): 52 to 244 s each on 8 vCPUs (AMD EPYC).", "CCSD(T) in a triple-zeta basis, and MP2 in a quadruple-zeta one, in the DFT code, 2 runs (16 to 17 atoms): 47 to 119 s each on one H200.", "PBE0 single points without and with spin–orbit coupling, in the DFT code (1 atoms): 4 s on 4 vCPUs (AMD EPYC).", "CCSD(T) in a triple-zeta basis, and MP2 in a quadruple-zeta one, in the DFT code (1 atoms): 5 s on 4 vCPUs (AMD EPYC).", "PBE0-D3(BJ) single points of the two unrelaxed fragments, in the DFT code (16 atoms): 63 s on 8 vCPUs (AMD EPYC)."]}